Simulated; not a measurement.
{"formula": "Ca2ZnSi", "space_group": "P2_1/m", "property": "optical response and colour of a metal", "method": {"name": "r²SCAN", "program": "dft", "known_error": "In our tests on 21 metals, its reflectance near 633 nm missed the measured one by 4 percentage points in the median, but by 19 to 28 in copper, TiN and AuAl₂, and in an earlier test by 38 in VN."}, "notes": ["The spectrum is that of independent particles, without local fields or spin–orbit coupling. The free electrons' damping isn't calculated, but taken as 0.1 eV. The transitions between bands are smeared by 0.1 eV, and their lifetimes, which would smooth peaks and dips, are left out.", "A reflectance is a flat surface's at normal incidence, and the colour is that of its mirror reflection in daylight. They and ε are means over polarisations. The film is free-standing and has that mean ε, and the sunlight is AM1.5G. The sphere is far smaller than the wavelength, and a value for a range is a mean over photon energy."], "caution": "The crystal's structure or ground state is in some doubt; see the notes after the results.", "structure": {"cell": {"a": 6.077, "b": 4.239, "c": 8.151, "beta": 109.82}, "sites": [["Ca", "2e", 0.2032, 0.25, 0.4217], ["Ca", "2e", 0.218, 0.25, 0.933], ["Zn", "2e", 0.619, 0.25, 0.7757], ["Si", "2e", 0.6378, 0.25, 0.2861]], "relaxed_in": "r²SCAN", "starting_structure": "a calculated one from the Alexandria database"}, "values": {"unscreened_plasma_energy_of_free_electrons_eV": null, "polarisation_of_plasmon_and_onset": "none, as they are those of the mean ε", "lowest_plasmon_eV": null, "interband_onset_eV": null, "reflectance_percent": {"450 nm": 44, "550 nm": 55, "633 nm": 57, "650 nm": 58}, "permittivity_at_633_nm": {"ε1": -2.5, "ε2": 18}, "interband_ε2": {"0.5 eV": 8.7, "0.75 eV": 12, "1 eV": 21, "1.25 eV": 27, "1.5 eV": 31, "2 eV": 17, "3 eV": 11, "5 eV": 5.6}, "plasmonic_quality_−ε1/ε2_at_633_nm": 0.13, "colour_CIELAB": {"L*": 79, "a*": -2, "b*": 9, "C*": 9}, "sunlight_absorbed_by_an_opaque_piece_percent": 47, "daylight_through_a_10_nm_film_percent": 29, "width_of_hyperbolic_range_eV": 0.0, "absorption_of_a_small_sphere_in_water_um2_per_um3": {"400 to 700 nm": 21, "700 to 1350 nm": 3.5}, "mean_interband_ε2_from_800_to_2500_nm": 21}, "ground_state": {"method": "r²SCAN", "program": "dft", "energy_above_hull_meV_per_atom": 27, "magnetic_order": "none"}, "notes_on_the_results": {"notes": ["In this method it is a semimetal, whose few free carriers depend on how the Fermi level is smeared. Their plasma energy comes out about 1.0 eV (1.2 nearly perpendicular to the ab plane, 1.0 at 3° from a and 0.6 along b), which is too rough to count as a value, and the plasmon gets none either.", "Up to 8 eV, the mean ε₂ of the transitions between bands has a local peak of 32 at 1.4 eV. It is already over 1 at 0.3 eV, the lowest energy that is looked at, so no onset is given.", "At 633 nm, by axis, ε is −9.5 + 14i along c, −7.5 + 26i along b and 9.6 + 16i perpendicular to the bc plane. Depending on the polarisation, the reflectance runs from 44 to 65%, a contrast of 20 points by the unrounded values.", "The absorption of a small sphere of it in water has no strong, clear peak between 0.5 and 5 eV, but rises to 71 μm² per μm³ by 5 eV. The sphere's plasmon needs ε₁ near −3.5 and a small ε₂.", "From 3.93 eV to 5.43 eV, ε₁ is negative for one polarisation and positive for another, and that is the widest of several such stretches. But to count as hyperbolic it has to be larger in size than ε₂ in both, and no such range is 0.05 eV wide. Within that stretch it comes nearest at 4.40 eV, where ε is −2.3 + 4.8i along b and 1.6 + 5.5i nearly perpendicular to the bc plane.", "The remaining notes are on the crystal's structure and ground state.", "The ground state's bands, in r²SCAN, touch or overlap only slightly, and that functional can close a real gap."]}, "run_times": {"this_property": ["r²SCAN single point with independent-particle optics (8 atoms, 300 k-points, 150-point k-mesh for the optics, 113 bands, k·p interpolation between the k-points): 1.7 min on 4 vCPUs (AMD EPYC)."]}}